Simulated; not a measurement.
{"formula": "K3CuO3", "space_group": "P-1", "property": "electric field gradients and quadrupole couplings", "method": {"name": "r²SCAN", "program": "dft", "known_error": "In our tests on 74 crystals, 83 quadrupole couplings of various elements lay typically 10% from the measured ones, and within 25% four times in five, though small ones can be far off."}, "notes": ["The gradients are for atoms at rest. Vzz is the tensor's principal value of largest size. A coupling is the size of eQVzz/h, for the isotope's tabulated quadrupole moment Q (Stone, IAEA, INDC(NDS)-0833, 2021). A site's number counts its element's sites in the structure's order.", "The remaining notes are on the crystal's structure and ground state.", "In our tests on oxides and fluorides of Cu or Ag that is beyond divalent, the gap in r²SCAN was typically 45 to 65% narrower than HSE06's, which may itself be too wide."], "caution": "Some of these results are doubtful; see the notes after them.", "values": {"sites": {"K1": {"Vzz_1e21_V_per_m2": 3.13, "asymmetry": 0.33, "isotope": "39K", "quadrupole_coupling_size_MHz": 4.56, "highest_NQR_line_MHz": 2.32}, "K2": {"Vzz_1e21_V_per_m2": -4.11, "asymmetry": 0.99, "isotope": "39K", "quadrupole_coupling_size_MHz": 5.99, "highest_NQR_line_MHz": 3.45}, "K3": {"Vzz_1e21_V_per_m2": -3.23, "asymmetry": 0.94, "isotope": "39K", "quadrupole_coupling_size_MHz": 4.71, "highest_NQR_line_MHz": 2.68}, "Cu": {"Vzz_1e21_V_per_m2": -7.74, "asymmetry": 0.13, "Vzz_axis": "at 90° to its shortest bond (to O)", "isotope": "63Cu", "quadrupole_coupling_size_MHz": 41.2, "highest_NQR_line_MHz": 20.6}, "O1": {"Vzz_1e21_V_per_m2": 13.1, "asymmetry": 0.35, "isotope": "17O", "quadrupole_coupling_size_MHz": 8.12, "highest_NQR_line_MHz": 2.38}, "O2": {"Vzz_1e21_V_per_m2": 13.6, "asymmetry": 0.31, "isotope": "17O", "quadrupole_coupling_size_MHz": 8.41, "highest_NQR_line_MHz": 2.48}, "O3": {"Vzz_1e21_V_per_m2": -8.02, "asymmetry": 0.56, "isotope": "17O", "quadrupole_coupling_size_MHz": 4.96, "highest_NQR_line_MHz": 1.41}}}, "structure": {"cell": {"a": 6.005, "b": 6.676, "c": 6.581, "alpha": 79.61, "beta": 66.51, "gamma": 89.03}, "sites": [["K", "2i", 0.1995, 0.1559, 0.4693], ["K", "2i", 0.1947, 0.5579, 0.0944], ["K", "2i", 0.2626, 0.0817, 0.9481], ["Cu", "2i", 0.3372, 0.6608, 0.5137], ["O", "2i", 0.1291, 0.7808, 0.7429], ["O", "2i", 0.274, 0.8307, 0.2959], ["O", "2i", 0.4391, 0.4716, 0.7018]], "relaxed_in": "r²SCAN", "starting_structure": "a guess, made by putting other elements into another crystal's structure, and relaxing or resizing it with learned potentials"}, "ground_state": {"method": "r²SCAN", "program": "dft", "energy_above_hull_meV_per_atom": 0, "magnetic_order": "none"}, "notes_on_the_results": {"notes": ["By Löwdin's projections, Cu's d orbitals hold 9.17 electrons, and dxy + dx²−y² − (dxz + dyz)/2 − dz² is −0.64, with z along the axis of Vzz. These counts move charge from anions to cations, so they compare only between sites with like neighbours, and to about 0.03 electron. A positive imbalance makes Vzz more positive, but uneven p orbitals, which aren't counted, often outweigh it.", "Where the asymmetry is near 1, Vzz's sign and axis say little."]}, "run_times": {"this_property": ["r²SCAN single point with electric field gradients (14 atoms, 180 k-points): 12 s on 16 vCPUs (Intel Xeon).", "r²SCAN single point (14 atoms, 180 k-points): 21 s on 16 vCPUs (Intel Xeon).", "Together these used 8.8 vCPU-minutes."]}}